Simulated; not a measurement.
{"formula": "La2Te", "space_group": "Cmcm", "property": "magnetic ground state among collinear orders", "method": {"name": "r²SCAN+rVV10", "program": "dft", "known_error": "On metals with no moment on V to Ni or in an f shell in our tests, it told rightly whether a magnet has a net moment or is an antiferromagnet in 4 of 7, gave moments to 7 of 18 that have no magnetic order, and made weak magnets' moments several times too large. Its competing phases and elements may have used any of our builds. Put on one zero, their energies agreed within 0.13 meV per atom in nine of ten, but about one magnetic run in fifty ended in another state."}, "notes": ["The values leave out spin–orbit coupling."], "caution": "Some of these results are doubtful; see the notes after them.", "structure": {"cell": {"a": 4.149, "b": 14.818, "c": 6.47}, "sites": [["La", "4a", 0, 0, 0], ["La", "4c", 0, 0.3046, 0.25], ["Te", "4c", 0, 0.6378, 0.25]], "relaxed_in": "r²SCAN+rVV10", "starting_structure": "a calculated one from the Alexandria database"}, "values": {"magnetic_order": "none", "kind_of_order_is_decided_in_this_method": true, "net_moment_μB_per_formula_unit": 0.0}, "ground_state": {"method": "r²SCAN+rVV10", "program": "dft", "energy_above_hull_meV_per_atom": 34}, "notes_on_the_results": {"notes": ["The crystal lies 34 meV per atom above another structure of this formula, one from Alexandria in space group I4/mmm.", "No lower state came from starting with parallel or opposed spins. The relaxation ended with a net 0.10 μB in its cell of 6 atoms, which counts as only a trace, so the final run had no spin."]}}